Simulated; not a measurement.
{"formula": "Mg2HfPd9", "space_group": "P4/mmm", "property": "electric field gradients and quadrupole couplings", "method": {"name": "r²SCAN", "program": "our DFT code", "known_error": "In our tests on 74 crystals, 83 quadrupole couplings of various elements lay typically 10% from the measured ones, and within 25% four times in five, though small ones can be far off."}, "notes": ["The gradients are for atoms at rest. Vzz is the tensor's principal value of largest size. A coupling is the size of eQVzz/h, for the isotope's tabulated quadrupole moment Q (Stone, IAEA, INDC(NDS)-0833, 2021). A site's number counts its element's sites in the structure's order.", "Spin–orbit coupling is left out, which can move the gradients at and beside Hf. In our tests it moved some heavy elements' by next to nothing, and Bi's in Bi₂Se₃ by over half."], "caution": "Some of these results are doubtful; see the notes after them.", "values": {"sites": {"Mg": {"Vzz_1e21_V_per_m2": 0.12, "asymmetry": 0.0, "Vzz_axis": "along c", "isotope": "25Mg", "quadrupole_coupling_size_MHz": 0.584, "highest_NQR_line_MHz": 0.175}, "Hf": {"Vzz_1e21_V_per_m2": -1.63, "asymmetry": 0.0, "isotope": "177Hf", "quadrupole_coupling_size_MHz": 133, "highest_NQR_line_MHz": 28.4}, "Pd1": {"Vzz_1e21_V_per_m2": -9.19, "asymmetry": 0.0, "isotope": "105Pd", "quadrupole_coupling_size_MHz": 147, "highest_NQR_line_MHz": 44.0}, "Pd2": {"Vzz_1e21_V_per_m2": 2.92, "asymmetry": 0.64, "isotope": "105Pd", "quadrupole_coupling_size_MHz": 46.7, "highest_NQR_line_MHz": 13.1}, "Pd3": {"Vzz_1e21_V_per_m2": -2.95, "asymmetry": 0.0, "isotope": "105Pd", "quadrupole_coupling_size_MHz": 47.1, "highest_NQR_line_MHz": 14.1}, "Pd4": {"Vzz_1e21_V_per_m2": -6.6, "asymmetry": 0.1, "isotope": "105Pd", "quadrupole_coupling_size_MHz": 105, "highest_NQR_line_MHz": 31.6}}}, "structure": {"cell": {"a": 3.957, "c": 11.825}, "sites": [["Mg", "2g", 0, 0, 0.3366], ["Hf", "1a", 0, 0, 0], ["Pd", "1c", 0.5, 0.5, 0], ["Pd", "2e", 0, 0.5, 0.5], ["Pd", "2h", 0.5, 0.5, 0.3327], ["Pd", "4i", 0, 0.5, 0.1665]], "relaxed_in": "r²SCAN", "starting_structure": "a calculated one from the Alexandria database"}, "ground_state": {"method": "r²SCAN", "program": "our DFT code", "energy_above_hull_meV_per_atom": 10, "magnetic_order": "none"}, "notes_on_the_results": {"notes": ["The gradient at Pd1, Pd2, Pd3 and Pd4 is what is left of large parts that cancel. In our repeats of gradients over 0.3 × 10²¹ V/m² that passed our other checks, our DFT code's and VASP's sizes differed by over a quarter at 3 of 36 sites of Pd and 12 of 55 of Pt.", "At Hf, Pd1, Pd2, Pd3 and Pd4, a coarser mesh of k-points may change the gradient by up to a quarter, or by 0.04 × 10²¹ V/m² where it is small."]}, "run_times": {"this_property": ["Our DFT code, r²SCAN single point with electric field gradients (12 atoms, 1,014 k-points): 15 s on 16 vCPUs (AMD EPYC).", "Our DFT code, r²SCAN single point with electric field gradients (12 atoms, 486 k-points): 36 s on 4 vCPUs (AMD EPYC).", "Together these used 6.4 vCPU-minutes."]}}